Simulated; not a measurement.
{"formula": "Hf2MoAl", "space_group": "P4/mmm", "property": "optical response and colour of a metal", "method": {"name": "r²SCAN", "program": "dft", "known_error": "In our tests on 21 metals, its reflectance near 633 nm missed the measured one by 4 percentage points in the median, but by 19 to 28 in copper, TiN and AuAl₂, and in an earlier test by 38 in VN."}, "notes": ["The spectrum is that of independent particles, without local fields or spin–orbit coupling. The free electrons' damping isn't calculated, but taken as 0.1 eV. The transitions between bands are smeared by 0.1 eV, and their lifetimes, which would smooth peaks and dips, are left out.", "A reflectance is a flat surface's at normal incidence, and the colour is that of its mirror reflection in daylight. They and ε are means over polarisations. The film is free-standing and has that mean ε, and the sunlight is AM1.5G. The sphere is far smaller than the wavelength, and a value for a range is a mean over photon energy. The dip is the lowest clear local minimum from 390 to 750 nm, and its place is only rough.", "The lowest plasmon is taken as the first energy at which ε₁ rises through zero with an ε₂ under 2, or under 5 if that zero is sharp. The strongest peak of energy loss can lie far higher. Over 8 eV ε₁ often grazes zero, so the plasmon can be many eV wide, and another zero could have counted. Its energy hasn't been tested against measurement."], "values": {"unscreened_plasma_energy_of_free_electrons_eV": 4.45, "least_unscreened_plasma_energy_over_polarisations_eV": 3.92, "polarisation_of_plasmon_and_onset": "along c", "lowest_plasmon_eV": 17.55, "interband_onset_eV": null, "reflectance_percent": {"450 nm": 54, "550 nm": 50, "633 nm": 46, "650 nm": 46}, "permittivity_at_633_nm": {"ε1": 10, "ε2": 17}, "dip_in_reflectance": {"wavelength_nm": 630, "reflectance_percent": 46}, "interband_ε2": {"0.5 eV": 49, "0.75 eV": 25, "1 eV": 20, "1.25 eV": 19, "1.5 eV": 20, "2 eV": 16, "3 eV": 26, "5 eV": 7.7}, "colour_CIELAB": {"L*": 75, "a*": -1, "b*": -5, "C*": 5}, "sunlight_absorbed_by_an_opaque_piece_percent": 46, "daylight_through_a_10_nm_film_percent": 21, "width_of_hyperbolic_range_eV": 0.0, "absorption_of_a_small_sphere_in_water_um2_per_um3": {"400 to 700 nm": 9.0, "700 to 1350 nm": 5.9}, "mean_interband_ε2_from_800_to_2500_nm": 24}, "structure": {"cell": {"a": 4.558, "c": 3.542}, "sites": [["Hf", "2e", 0, 0.5, 0.5], ["Mo", "1a", 0, 0, 0], ["Al", "1c", 0.5, 0.5, 0]], "relaxed_in": "r²SCAN", "starting_structure": "a calculated one from the Alexandria database"}, "ground_state": {"method": "r²SCAN", "program": "dft", "energy_above_hull_meV_per_atom": 30, "magnetic_order": "none"}, "notes_on_the_results": {"notes": ["The free electrons' plasma energy is 4.45 eV (3.9 across c and 5.4 along c). The plasmon is given for light polarised along c, where the crystal conducts best. That polarisation's ε₁ first rises through zero at 1.22 eV, but with an ε₂ of 21 that is too damped to count as a plasmon. The lowest zero that is sharp, or has little loss, is the plasmon at 17.55 eV.", "Up to 8 eV, the mean ε₂ of the transitions between bands has local peaks of 27 at 2.9 eV and 7.6 at 6.7 eV. For light polarised along c, the ε₂ of the transitions between bands is already over 1 at 0.3 eV, the lowest energy that is looked at, so no onset is given. A clear window, in which it stays under 1 just above the plasmon, is looked for only where the plasmon lies under 5 eV.", "The absorption of a small sphere of it in water has no strong, clear peak between 0.5 and 5 eV, but rises to 69 μm² per μm³ by 5 eV. The sphere's plasmon needs ε₁ near −3.5 and a small ε₂.", "From 6.25 eV to 6.69 eV, ε₁ is negative for one polarisation and positive for another, and that is the widest of several such stretches. But to count as hyperbolic it has to be larger in size than ε₂ in both, and no such range is 0.05 eV wide. Within that stretch it comes nearest at 6.44 eV, where ε is −1.7 + 5.5i across c and 1.8 + 6.8i along c.", "The remaining notes are on the crystal's structure and ground state.", "The crystal lies 30 meV per atom above another structure of this formula, one from OQMD in space group P4/mmm too but with its atoms arranged differently."]}, "run_times": {"this_property": ["r²SCAN single point with independent-particle optics (4 atoms, 768 k-points, 384-point k-mesh for the optics, 73 bands, k·p interpolation between the k-points): 59 s on 4 vCPUs (Intel Xeon)."]}}